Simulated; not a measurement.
{"formula": "Fe6NiPd5", "space_group": "Immm", "property": "band gap", "method": {"name": "HSE06, without phonons or spin–orbit coupling", "program": "dft", "known_error": "In our tests HSE06 closed several narrow gaps, of up to 0.3 eV, and an optical one of 0.75 eV. A zero can also be false where the real crystal has a lower symmetry."}, "notes": ["The remaining notes are on the crystal's structure and ground state.", "r²SCAN puts the magnetic metals Cr, Fe and Co too low in energy beside many of their compounds, so one that has been made can seem unstable, most of all where that element is among its competing phases.", "r²SCAN can give a metal moments that are too large, or that the real one lacks, and can choose the wrong order."], "structure": {"cell": {"a": 3.771, "b": 7.458, "c": 11.333}, "sites": [["Fe", "4g", 0, 0.2448, 0], ["Fe", "8l", 0, 0.2534, 0.3368], ["Ni", "2b", 0, 0.5, 0.5], ["Pd", "2c", 0.5, 0.5, 0], ["Pd", "4i", 0, 0, 0.1621], ["Pd", "4j", 0.5, 0, 0.3321]], "relaxed_in": "r²SCAN", "starting_structure": "a calculated one from the Alexandria database"}, "values": {"band_gap_eV": 0.0}, "ground_state": {"method": "r²SCAN", "program": "dft", "energy_above_hull_meV_per_atom": 21, "band_gap_eV": 0.0, "magnetic_order": "ferromagnetic"}, "notes_on_the_results": {"notes": ["Neither spin has a gap at the Fermi level in HSE06."]}, "run_times": {"this_property": ["HSE06 single point with band energies (12 atoms, 128 k-points, bands at 9 k-points, spin-polarised): 2.8 min on 16 vCPUs (AMD EPYC).", "HSE06 single point (12 atoms, 128 k-points, spin-polarised): 82 s on 16 vCPUs (AMD EPYC).", "Together these used 67 vCPU-minutes."]}}